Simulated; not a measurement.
{"formula": "Sc4SiSe3", "space_group": "I4/mmm", "property": "phonon spectrum", "method": {"name": "harmonic phonons by finite displacements in r²SCAN", "program": "The DFT code for the forces and phonopy 4.13 for the interpolation, with our own scripts for the force constants and sums", "known_error": "In our tests on crystals that r²SCAN makes metals without moments, the entropy at 298 K was typically 2% from the measured one and at worst 13% too low (13 crystals), the highest optical frequency at Γ, without any longitudinal shift, typically 4% and at worst 14% (14), and the zone's boundary wasn't tested."}, "notes": ["The force constants are from frozen waves at 4 distinct wavevectors, on a superlattice that is at least 10 Å across.", "The electrons are smeared by 0.15 eV, which weakens any anomaly that comes from the Fermi surface.", "The sums over the modes are given whether or not the crystal survives to each temperature, and leave out anharmonicity, thermal expansion and the electrons' part.", "The k-points can move a metal's low modes far: in our tests a denser mesh raised one by half in one metal, and made a large imaginary one real in another.", "An instability that the Fermi surface causes between the calculated wavevectors could be missed, as could a weak one to a uniform strain.", "The Debye temperature is that of a Debye spectrum with the same mean frequency, and can lie far from the usual one, which rests on the sound waves.", "The dispersion's lines are in the reciprocal axes of the conventional cell, and run from Γ up to the wave that doubles the primitive cell. A point with * is interpolated, which is least sure for the lowest branches, and can make a real mode imaginary.", "Wavevectors q are in the reciprocal axes of the conventional cell."], "values": {"has_imaginary_modes": false, "highest_frequency_cm-1": 369, "optical_frequencies_at_gamma_cm-1": [101, 101, 108, 108, 112, 132, 132, 163, 166, 177, 201, 231, 235, 235, 237, 237, 244, 244, 326, 326, 366], "frequencies_at_zone_boundary_cm-1": {"q = (0, 0, 1)": [72, 72, 78, 78, 98, 100, 100, 100, 130, 130, 142, 163, 191, 192, 228, 235, 235, 237, 237, 246, 246, 324, 324, 357], "q = (1/2, 0, 1/2)": [84, 88, 106, 106, 112, 128, 134, 143, 168, 168, 174, 175, 176, 187, 200, 209, 218, 222, 235, 241, 242, 303, 325, 368], "q = (1/2, 1/2, 0)": [98, 105, 145, 159, 162, 164, 170, 171, 172, 175, 179, 180, 181, 186, 189, 192, 198, 213, 222, 231, 240, 299, 303, 368]}, "dispersion_cm-1": {"(ζ, 0, 0)": {"ζ = 0": [0, 0, 0, 101, 101, 108, 108, 112, 132, 132, 163, 166, 177, 201, 231, 235, 235, 237, 237, 244, 244, 326, 326, 366], "ζ = 1/4*": [38, 43, 96, 104, 106, 115, 124, 131, 134, 159, 162, 167, 182, 202, 220, 223, 226, 231, 235, 239, 243, 316, 326, 367], "ζ = 1/2*": [72, 76, 98, 104, 117, 128, 147, 158, 163, 168, 171, 178, 181, 188, 196, 200, 212, 232, 235, 240, 243, 303, 325, 367], "ζ = 3/4*": [82, 89, 93, 95, 105, 110, 116, 123, 129, 153, 154, 168, 190, 199, 219, 225, 225, 230, 235, 238, 245, 315, 324, 361], "ζ = 1": [72, 72, 78, 78, 98, 100, 100, 100, 130, 130, 142, 163, 191, 192, 228, 235, 235, 237, 237, 246, 246, 324, 324, 357]}, "(ζ, ζ, 0)": {"ζ = 0": [0, 0, 0, 101, 101, 108, 108, 112, 132, 132, 163, 166, 177, 201, 231, 235, 235, 237, 237, 244, 244, 326, 326, 366], "ζ = 1/8*": [27, 45, 62, 109, 112, 112, 114, 114, 139, 141, 163, 166, 180, 202, 230, 231, 234, 235, 235, 237, 239, 323, 323, 367], "ζ = 1/4*": [55, 89, 116, 117, 125, 127, 128, 141, 154, 162, 163, 167, 184, 203, 217, 219, 224, 225, 229, 231, 237, 316, 316, 368], "ζ = 3/8*": [81, 114, 130, 142, 147, 151, 156, 162, 164, 169, 174, 183, 186, 195, 198, 204, 210, 210, 224, 231, 239, 305, 307, 369], "ζ = 1/2": [98, 105, 145, 159, 162, 164, 170, 171, 172, 175, 179, 180, 181, 186, 189, 192, 198, 213, 222, 231, 240, 299, 303, 368]}, "(0, 0, ζ)": {"ζ = 0": [0, 0, 0, 101, 101, 108, 108, 112, 132, 132, 163, 166, 177, 201, 231, 235, 235, 237, 237, 244, 244, 326, 326, 366], "ζ = 1/4*": [22, 22, 46, 99, 99, 107, 107, 119, 132, 132, 147, 156, 195, 200, 228, 235, 235, 237, 237, 244, 244, 325, 325, 365], "ζ = 1/2*": [42, 42, 87, 94, 94, 104, 104, 125, 127, 132, 132, 147, 194, 212, 220, 235, 235, 237, 237, 245, 245, 325, 325, 362], "ζ = 3/4*": [60, 60, 86, 86, 101, 101, 106, 107, 124, 131, 131, 162, 185, 207, 224, 235, 235, 237, 237, 245, 245, 324, 324, 359], "ζ = 1": [72, 72, 78, 78, 98, 100, 100, 100, 130, 130, 142, 163, 191, 192, 228, 235, 235, 237, 237, 246, 246, 324, 324, 357]}}, "density_of_states": {"bin_width_cm-1": 20, "percent_of_modes": [0, 0, 1, 2, 5, 11, 11, 10, 9, 9, 11, 17, 2, 0, 0, 5, 3, 0, 4]}, "mean_frequency_cm-1": 188, "mean_frequency_by_element_cm-1": {"Sc": 185, "Si": 298, "Se": 155}, "debye_temperature_of_the_mean_frequency_K": 361, "widest_gap_cm-1": 53, "branch_groups": [{"branches": 21, "range_cm-1": [0, 246], "kinetic_energy_percent": {"Sc": 55, "Se": 43}}, {"branches": 2, "range_cm-1": [299, 326], "kinetic_energy_percent": {"Si": 84, "Sc": 16}}, {"branches": 1, "range_cm-1": [357, 369], "kinetic_energy_percent": {"Si": 83, "Sc": 17}}], "zero_point_energy_meV_per_atom": 35.0, "vibrational_free_energy_meV_per_atom": {"50 K": 35, "100 K": 32, "200 K": 16, "298 K": -11, "600 K": -134, "1000 K": -357}, "vibrational_entropy_J_per_K_mol_atoms": {"50 K": 2.1, "100 K": 8.8, "200 K": 21.4, "298 K": 30.3, "600 K": 47.0, "1000 K": 59.6}, "isochoric_heat_capacity_J_per_K_mol_atoms": {"50 K": 5.4, "100 K": 14.3, "200 K": 21.2, "298 K": 23.1, "600 K": 24.5, "1000 K": 24.8}, "isochoric_specific_heat_at_298_K_J_per_g_K": 0.416, "mean_on_site_force_constant_N_per_m": {"Sc": 99, "Si": 157, "Se": 124}, "rms_displacement_along_one_axis_at_298_K_Å": {"Sc": 0.087, "Si": 0.077, "Se": 0.078}, "rms_displacement_along_one_axis_at_0_K_Å": {"Sc": 0.048, "Si": 0.048, "Se": 0.04}, "rms_displacement_by_axis_at_298_K_Å": {"Sc": {"c": 0.089, "perpendicular to c": 0.086}, "Si": {"c": 0.08, "perpendicular to c": 0.076}, "Se": {"c": 0.082, "perpendicular to c": 0.076}}}, "structure": {"cell": {"a": 5.449, "c": 11.011}, "sites": [["Sc", "4c", 0, 0.5, 0], ["Sc", "4e", 0, 0, 0.2375], ["Si", "2a", 0, 0, 0], ["Se", "2b", 0, 0, 0.5], ["Se", "4d", 0, 0.5, 0.25]], "relaxed_in": "r²SCAN", "starting_structure": "a calculated one from the Alexandria database"}, "ground_state": {"method": "r²SCAN", "program": "dft", "energy_above_hull_meV_per_atom": 3, "magnetic_order": "none"}, "notes_on_the_results": {"notes": ["The zone's boundary is listed only where a wave doubles the cell. The softest mode there has 65% of its kinetic energy on Se and 35% on Sc, and moves the atoms mostly perpendicular to c."]}, "run_times": {"this_property": ["r²SCAN single point (8 atoms, 600 k-points): 35 s on 4 vCPUs (Intel Xeon).", "r²SCAN single point, 26 runs: from 16 s (8 atoms, 600 k-points) to 2.4 min (16 atoms, 300 k-points) on 16 vCPUs, summing to 26 min.", "phonopy, phonon spectrum and thermal properties from given force constants (8 atoms): 2 s on 4 vCPUs (AMD EPYC).", "phonopy, phonon density of states from given force constants (8 atoms): 2 s on 4 vCPUs (AMD EPYC).", "phonopy, phonon dispersion from given force constants (8 atoms): 1 s on 4 vCPUs (AMD EPYC).", "Together these used 7.0 vCPU-hours."]}}